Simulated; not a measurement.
{"formula": "Sc7In3", "space_group": "Immm", "property": "electric field gradients and quadrupole couplings", "method": {"name": "r²SCAN", "program": "dft", "known_error": "In our tests on 74 crystals, none a known magnet or with a U, 83 quadrupole couplings lay typically 10% from the measured ones, but small ones can be far off, and in four salts with nearly degenerate d orbitals Fe's Mössbauer splittings were mostly 1.6 to 3 times too large."}, "notes": ["The gradients are for atoms at rest. Vzz is the tensor's principal value of largest size. A coupling is the size of eQVzz/h, for the isotope's tabulated quadrupole moment Q (Stone, IAEA, INDC(NDS)-0833, 2021). A site's number counts its element's sites in the structure's order.", "Spin–orbit coupling is left out, which can move the gradients at and beside In. In our tests it moved some heavy elements' by next to nothing, and Bi's in Bi₂Se₃ by over half.", "The gradients are those of the magnetic state, whose order, uneven filling of the orbitals or slight distortion can give a site a gradient or an asymmetry that the structure's symmetry forbids. Where it makes a site's atoms differ, the largest is given. An NQR line leaves out the hyperfine field of that order, which would split it.", "The remaining notes are on the crystal's structure and ground state.", "r²SCAN can give a metal moments that are too large, or that the real one lacks, and can choose the wrong order."], "caution": "Some of these results are doubtful; see the notes after them.", "structure": {"cell": {"a": 4.844, "b": 6.325, "c": 15.13}, "sites": [["Sc", "2a", 0, 0, 0], ["Sc", "4j", 0.5, 0, 0.2996], ["Sc", "8l", 0, 0.2458, 0.3944], ["In", "2d", 0.5, 0, 0.5], ["In", "4i", 0, 0, 0.1968]], "relaxed_in": "r²SCAN", "starting_structure": "a calculated one from the Alexandria database"}, "values": {"sites": {"Sc1": {"Vzz_1e21_V_per_m2": -0.87, "asymmetry": 0.49, "isotope": "45Sc", "quadrupole_coupling_size_MHz": 4.65, "highest_NQR_line_MHz": 0.973}, "Sc2": {"Vzz_1e21_V_per_m2": 1.86, "asymmetry": 0.12, "isotope": "45Sc", "quadrupole_coupling_size_MHz": 9.92, "highest_NQR_line_MHz": 2.12}, "Sc3": {"Vzz_1e21_V_per_m2": -1.14, "asymmetry": 0.39, "isotope": "45Sc", "quadrupole_coupling_size_MHz": 6.07, "highest_NQR_line_MHz": 1.28}, "In1": {"Vzz_1e21_V_per_m2": -2.42, "asymmetry": 0.36, "Vzz_axis": "along c (towards a neighbouring Sc)", "isotope": "115In", "quadrupole_coupling_size_MHz": 45.2, "highest_NQR_line_MHz": 7.45}, "In2": {"Vzz_1e21_V_per_m2": -4.09, "asymmetry": 0.75, "Vzz_axis": "along a", "isotope": "115In", "quadrupole_coupling_size_MHz": 76.3, "highest_NQR_line_MHz": 12.1}}}, "ground_state": {"method": "r²SCAN", "program": "dft", "energy_above_hull_meV_per_atom": 15, "magnetic_order": "ferromagnetic", "kind_of_order_is_decided_in_this_method": false}, "notes_on_the_results": {"notes": ["By Löwdin's projections, In1's p orbital along the axis of Vzz holds 1.02 electrons, and the two across it 1.01 each on average; In2's p orbital along the axis of Vzz holds 1.05 electrons, and the two across it 0.99 each on average. These counts move charge from anions to cations, so they compare only between sites with like neighbours, and to about 0.03 electron. In our tests an imbalance of under 0.2 electron followed the gradient poorly.", "At Sc1, Sc2 and Sc3, a coarser mesh of k-points may change the gradient by up to a quarter, or by 0.04 × 10²¹ V/m² where it is small.", "The remaining notes are on the crystal's structure and ground state.", "The magnetic order is undecided, since the lowest states are too close to rank with confidence."]}, "run_times": {"this_property": ["r²SCAN single point with electric field gradients, 2 runs (10 atoms, spin-polarised): 67 s (972 k-points) and 84 s (1,920 k-points) on 16 vCPUs (AMD EPYC).", "r²SCAN single point (10 atoms, 384 k-points, spin-polarised): 32 s on 16 vCPUs (AMD EPYC).", "Together these used 49 vCPU-minutes."]}}